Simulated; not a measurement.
{"formula": "Rb3NpTi2O8", "space_group": "P-3m1", "property": "band gap", "method": {"name": "HSE06, without phonons or spin–orbit coupling", "program": "dft", "known_error": "We have no test on such magnets, and in our tests on four magnetic dioxides of actinides HSE06 missed the measured gap by 0.3 eV on average."}, "notes": ["Spin–orbit coupling, which is left out, splits a partly filled f shell, and may change this gap markedly.", "The remaining notes are on the crystal's structure and ground state.", "A partly filled 5f shell has several states in r²SCAN, and a calculation can end in one that is up to 0.1 eV per atom above the lowest, with another gap and another ranking of the magnetic orders.", "The ground state's moments on neptunium are the spins alone, without the orbital moments that spin–orbit coupling brings. The real moments on neptunium, and their order, may be quite different, or they may vanish.", "r²SCAN puts the filled 5f levels of neptunium too high and the empty ones too low, so the real gap may be much wider than r²SCAN's, as it was by 1.5 to 2 eV in our tests of three dioxides.", "r²SCAN can choose the wrong magnetic order, or give one to a crystal that really has none."], "caution": "The crystal's structure or ground state is in some doubt; see the notes after the results.", "structure": {"cell": {"a": 6.045, "c": 7.967}, "sites": [["Rb", "1a", 0, 0, 0], ["Rb", "2d", "1/3", "2/3", 0.2856], ["Np", "1b", 0, 0, 0.5], ["Ti", "2d", "1/3", "2/3", 0.7374], ["O", "2d", "1/3", "2/3", 0.95], ["O", "6i", 0.1654, 0.8346, 0.658]], "relaxed_in": "r²SCAN", "starting_structure": "a calculated one from the Alexandria database"}, "values": {"band_gap_eV": 2.8, "gap_type": "direct", "valence_top_at": "A", "conduction_bottom_at": "A", "least_direct_gap_eV": 2.8, "band_gap_with_spin_orbit_eV": null}, "ground_state": {"method": "r²SCAN", "program": "dft", "energy_above_hull_meV_per_atom": 66, "band_gap_eV": 0.86, "band_gap_with_spin_orbit_eV": 0.58, "magnetic_order": "ferromagnetic", "kind_of_order_is_decided_in_this_method": false}, "notes_on_the_results": {"notes": ["Both edges belong to the majority spin.", "HSE06 with spin–orbit coupling isn't set up here for magnets. The change that the coupling makes in r²SCAN would leave a gap of 2.52 eV, but what it does to this partly filled shell there needn't hold in HSE06.", "The remaining notes are on the crystal's structure and ground state.", "The magnetic order is undecided, since the lowest states are too close to rank with confidence.", "A run with spin–orbit coupling can settle in several states, so it was started both afresh and from the saved density of a run without the coupling. The start from the density gives the values with the coupling, since it ended 203 meV per Np atom below the fresh start, which had a gap of 0.12 eV. These starts can't rule out a still lower state. Each run that read the density was on the DFT code, and its time includes a repeat of the run that saved it."]}, "run_times": {"this_property": ["HSE06 single point with band energies, 2 runs (14 atoms, 36 k-points, bands at 3 k-points, spin-polarised): 1.8 to 4.2 min each on 16 vCPUs (Intel Xeon).", "PBEsol+U single point, 2 runs (14 atoms, 18 k-points, spin-polarised): 10 to 13 s each on 4 vCPUs (Intel Xeon).", "PBEsol+U search for the lowest filling of the orbitals (14 atoms, 18 k-points, spin-polarised, light settings): 2.2 min on 4 vCPUs (Intel Xeon).", "Together these used 1.8 vCPU-hours."]}}